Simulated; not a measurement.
{"material": "amorphous SiO₂/largely crystalline HfO₂ with an oxide layer of 75% Ge and 25% Al", "family": "dipole layers between amorphous silica and largely crystalline hafnia", "design": {"dopant": "Ge", "codopant": "Al", "share": 25}, "added_cations_1e14_per_cm2": {"Al": 1.81, "Ge": 5.44}, "method": "Learned potentials made this structure. NEP89 quenched the two films, and PET-MAD relaxed them, and then, with every mass set to 25 u, melted the middle of the stack at 5000 K, held it at 3200 K for 4.5 ps, cooled it to 1400 K in 9 ps and then to 100 K, and relaxed it. r²SCAN at 500 eV (PAW, Γ point, dipole correction) then relaxed it for up to 12 steps, towards 0.12 eV/Å. Atoms tagged 0 stayed where the potentials put them, and those tagged 2 moved as one body. The undoped stacks' and crystalline oxides' values were calculated beforehand in the DFT code, with the same PAW files. A threshold shift is the vacuum step of a blank, which is the same stack with a layer of HfO₂, less this stack's.", "check_against_measurements": "This method missed its check: for six elements, differences between mean shifts were 0.32 V off, where 0.25 was allowed and predicting no change gives 0.44. That supports a large change's direction, and not its size. The other quantities are unchecked. Measured with Al alone, in other stacks: +40 mV for each 10¹⁴/cm² (Suarez-Segovia et al., IEEE Electron Device Letters), and +0.12 V for 0.56 nm of its oxide (Zheng et al., IEEE Transactions on Electron Devices, 2022). No measured shift was compared for Ge.", "limits": "There is no silicon channel, gate metal or fixed charge, and the layer was put at the interface by hand. The potentials have no explicit long-range electrostatics. PET-MAD's energies favour large dipoles more than r²SCAN's do, so it probably exaggerates differences between layers. The slab's free faces can set its gap. The melt's height is fixed by an assumed volume for each oxide, which the added thickness mostly repeats.", "note": "This is one small glass. Its step scatters from glass to glass by 0.6 to 1.2 V, depending on the layer, so only the mean of many is a prediction. A state's shares are as the DFT code divides it among the atoms, and another division would give other shares.", "zero_of_the_shifts": "The blank only adds HfO₂ to HfO₂, which should shift nothing, yet its vacuum step lies 0.26 ± 0.05 V from that of the stack with no layer, for an unknown cause. So the zero of these shifts is unsure by about that much, and those from the blank were mostly more negative than the measured ones.", "threshold_shift_of_all_cells_V": {"mean": 0.017, "standard_error": 0.077, "cells": 126, "mean_from_the_stack_with_no_layer": 0.277}, "r2SCAN": {"vacuum_step_hafnia_less_silica_eV": -2.676, "slab_gap_eV": 2.922, "highest_filled_state_shares": {"O": 0.95, "Si": 0.04, "Hf": 0.0, "Al": 0.01, "Ge": 0.0}, "lowest_empty_state_shares": {"O": 0.56, "Si": 0.02, "Hf": 0.1, "Al": 0.0, "Ge": 0.31}, "threshold_shift_V": 2.129, "largest_force_left_eV_per_angstrom": 0.104, "dopants": {"Al": {"effective_coordination_number": 4.17, "oxygen_bond_angstrom": 1.79, "share_of_its_oxygens_on_Si": 0.89, "share_of_its_oxygens_on_Hf": 0.0}, "Ge": {"effective_coordination_number": 4.14, "oxygen_bond_angstrom": 1.78, "share_of_its_oxygens_on_Si": 0.42, "share_of_its_oxygens_on_Hf": 0.47}}, "Si_O_Si_bridges": 40, "oxygens_on_one_Si": 16, "O_O_bonds": 0}, "structure_from_the_learned_potentials": {"cell_angstrom": [10.5, 10.5, 29.0], "elements": "O O Si Si O O O O O Si O O O Si Si Si O O Si O Si O O Si O Si O Si O O O O O O O Si Si O Si O Si Si Si O O O Si Si O Si O O O O Si O O Si O O O O O O Si O O O O O Si O Hf O O O O Hf Hf Hf O O O O O Hf O Hf O Hf O O O O Hf Hf O O Hf O O O Hf Hf Hf O O O O Hf O O Hf O O Hf Hf O O O O O O O O Hf O Hf O O O O Hf O O O Hf Hf O Hf O O Hf O Al O Ge O Ge Ge O Ge O O O Al O O O Ge O O O O O O Ge", "tags": "01011100010100111110101100111011011000000010000101000001101110110101001122121222111121212111222212121112122211222112112212211112111212212221121211111111111111111111111", "positions_angstrom": [[4.548, 9.423, 6.293], [9.602, 3.426, 9.579], [1.286, 8.733, 8.902], [9.819, 2.401, 10.888], [6.92, 1.714, 15.834], [3.082, 0.549, 10.0], [8.358, 1.677, 8.463], [8.595, 7.397, 7.757], [8.01, 4.345, 7.568], [4.004, 6.179, 10.241], [7.079, 8.586, 5.804], [8.812, 1.188, 10.848], [4.397, 6.359, 8.68], [4.321, 5.8, 7.184], [5.665, 0.394, 13.086], [5.99, 2.825, 14.936], [8.78, 8.952, 10.075], [8.207, 5.561, 12.71], [9.493, 6.246, 11.964], [0.946, 1.65, 8.445], [9.298, 7.614, 9.299], [2.76, 8.645, 8.215], [5.845, 1.175, 9.658], [3.551, 4.077, 11.21], [8.089, 6.135, 5.577], [7.242, 4.876, 6.224], [6.739, 10.342, 12.077], [4.281, 1.574, 9.713], [5.667, 1.955, 13.587], [6.336, 0.711, 5.321], [3.938, 7.453, 11.226], [2.732, 5.09, 10.189], [6.229, 2.314, 7.361], [6.398, 0.266, 20.194], [2.538, 6.317, 13.334], [0.662, 1.818, 6.834], [0.393, 9.435, 6.227], [3.767, 2.085, 8.295], [6.037, 2.273, 5.763], [2.039, 2.406, 6.259], [8.977, 3.139, 8.032], [6.831, 1.205, 8.361], [1.49, 0.859, 9.819], [0.237, 0.528, 5.928], [6.647, 10.227, 7.74], [4.456, 2.57, 5.622], [3.451, 2.866, 6.878], [10.44, 8.969, 13.453], [1.895, 8.942, 5.786], [1.596, 5.118, 12.931], [9.952, 2.892, 6.75], [6.951, 3.549, 5.252], [3.434, 4.455, 7.16], [9.718, 8.455, 5.634], [8.378, 7.651, 6.169], [4.148, 2.659, 10.866], [2.578, 3.886, 12.485], [3.227, 8.516, 6.641], [1.432, 9.45, 12.895], [0.371, 5.375, 11.903], [3.091, 10.491, 15.291], [3.613, 6.975, 6.313], [6.79, 4.165, 14.494], [4.861, 5.087, 11.191], [6.135, 9.835, 6.243], [8.991, 6.468, 10.435], [0.512, 7.299, 9.079], [10.023, 7.506, 12.892], [0.296, 9.447, 7.84], [5.799, 5.492, 6.617], [7.02, 5.657, 13.827], [1.067, 9.802, 10.089], [1.482, 0.113, 22.219], [5.316, 8.867, 21.74], [0.321, 8.675, 18.127], [0.113, 0.117, 23.692], [1.468, 7.28, 20.138], [9.319, 1.863, 23.319], [1.481, 7.113, 22.218], [9.319, 8.861, 23.322], [2.61, 8.61, 17.016], [2.599, 5.339, 18.671], [4.089, 3.541, 19.764], [5.175, 10.011, 17.09], [5.362, 7.116, 23.698], [9.445, 8.849, 19.683], [8.173, 0.113, 23.747], [4.411, 5.646, 19.785], [2.594, 1.863, 21.935], [7.831, 5.672, 19.184], [1.393, 10.432, 20.096], [9.902, 5.017, 18.169], [0.114, 7.116, 23.692], [8.173, 3.614, 23.746], [4.066, 8.862, 23.323], [6.73, 7.113, 22.224], [9.491, 3.334, 15.451], [0.066, 5.369, 21.734], [3.81, 3.843, 17.579], [7.842, 1.863, 21.935], [3.972, 10.132, 19.51], [9.329, 9.964, 12.937], [0.195, 4.648, 16.327], [1.481, 3.613, 22.218], [4.603, 1.594, 19.578], [8.173, 7.112, 23.748], [5.362, 0.115, 23.696], [7.842, 5.364, 21.935], [7.631, 6.56, 17.504], [7.725, 1.904, 19.535], [7.844, 8.862, 21.936], [5.362, 3.615, 23.698], [4.066, 5.362, 23.324], [6.103, 2.019, 18.429], [5.321, 5.13, 18.188], [4.066, 1.862, 23.325], [2.054, 1.562, 16.264], [9.285, 6.792, 19.936], [0.067, 8.867, 21.735], [5.316, 5.368, 21.74], [4.039, 7.646, 19.396], [0.113, 3.614, 23.69], [2.921, 3.614, 23.746], [1.094, 3.501, 20.088], [9.662, 3.01, 12.438], [0.314, 1.635, 19.411], [9.267, 2.519, 18.572], [6.731, 0.112, 22.224], [6.393, 6.885, 20.106], [7.648, 8.874, 18.974], [0.844, 0.958, 17.587], [2.921, 0.113, 23.746], [5.718, 8.9, 19.552], [0.066, 1.868, 21.733], [2.595, 8.863, 21.932], [3.408, 1.876, 17.886], [9.318, 5.363, 23.32], [6.73, 3.614, 22.224], [5.315, 1.868, 21.74], [0.727, 5.422, 19.574], [7.686, 9.217, 16.236], [2.92, 7.113, 23.745], [2.388, 8.871, 19.189], [2.594, 5.363, 21.933], [4.102, 6.984, 12.955], [4.688, 3.247, 15.834], [6.537, 0.028, 16.003], [9.218, 0.372, 19.921], [4.155, 8.943, 15.948], [7.014, 7.545, 16.218], [5.238, 7.552, 16.298], [0.851, 8.217, 16.483], [3.722, 8.373, 14.218], [0.883, 1.86, 10.925], [0.762, 6.541, 16.213], [8.399, 10.124, 11.422], [0.818, 4.491, 14.245], [7.292, 3.804, 20.12], [4.109, 0.121, 12.576], [2.928, 9.879, 13.579], [1.877, 3.613, 16.666], [5.617, 6.333, 13.462], [0.19, 9.047, 15.122], [7.726, 6.681, 14.907], [5.737, 10.018, 14.518], [1.051, 1.709, 14.522], [10.389, 2.903, 13.993]]}, "structure_after_r2SCAN": {"cell_angstrom": [10.5, 10.5, 29.0], "elements": "O O Si Si O O O O O Si O O O Si Si Si O O Si O Si O O Si O Si O Si O O O O O O O Si Si O Si O Si Si Si O O O Si Si O Si O O O O Si O O Si O O O O O O Si O O O O O Si O Hf O O O O Hf Hf Hf O O O O O Hf O Hf O Hf O O O O Hf Hf O O Hf O O O Hf Hf Hf O O O O Hf O O Hf O O Hf Hf O O O O O O O O Hf O Hf O O O O Hf O O O Hf Hf O Hf O O Hf O Al O Ge O Ge Ge O Ge O O O Al O O O Ge O O O O O O Ge", "tags": "01011100010100111110101100111011011000000010000101000001101110110101001122121222111121212111222212121112122211222112112212211112111212212221121211111111111111111111111", "positions_angstrom": [[4.548, 9.423, 6.293], [9.576, 3.419, 9.578], [1.286, 8.733, 8.902], [9.745, 2.347, 10.84], [7.057, 1.565, 15.549], [3.07, 0.688, 10.109], [8.358, 1.677, 8.463], [8.595, 7.397, 7.757], [8.01, 4.345, 7.568], [3.85, 6.244, 10.179], [7.079, 8.586, 5.804], [8.752, 1.125, 10.802], [4.397, 6.359, 8.68], [4.321, 5.8, 7.184], [5.73, 0.179, 12.914], [6.079, 2.639, 14.675], [8.857, 8.892, 10.048], [8.22, 5.407, 12.497], [9.492, 6.134, 11.794], [0.946, 1.65, 8.445], [9.316, 7.571, 9.247], [2.76, 8.645, 8.215], [5.85, 1.142, 9.661], [3.483, 4.079, 11.133], [8.089, 6.135, 5.577], [7.242, 4.876, 6.224], [6.824, 10.056, 11.987], [4.311, 1.616, 9.709], [5.786, 1.755, 13.334], [6.336, 0.711, 5.321], [3.779, 7.518, 11.146], [2.696, 5.047, 10.058], [6.229, 2.314, 7.361], [6.59, 0.137, 19.86], [2.576, 6.115, 13.227], [0.662, 1.818, 6.834], [0.393, 9.435, 6.227], [3.767, 2.085, 8.295], [6.037, 2.273, 5.763], [2.039, 2.406, 6.259], [8.977, 3.139, 8.032], [6.831, 1.205, 8.361], [1.48, 0.88, 9.823], [0.237, 0.528, 5.928], [6.647, 10.227, 7.74], [4.456, 2.57, 5.622], [3.451, 2.866, 6.878], [10.518, 8.833, 13.274], [1.895, 8.942, 5.786], [1.553, 4.991, 12.806], [9.952, 2.892, 6.75], [6.951, 3.549, 5.252], [3.434, 4.455, 7.16], [9.718, 8.455, 5.634], [8.378, 7.651, 6.169], [4.347, 2.824, 10.753], [2.476, 3.722, 12.326], [3.227, 8.516, 6.641], [1.508, 9.243, 12.684], [0.374, 5.276, 11.744], [3.2, 10.314, 15.025], [3.613, 6.975, 6.313], [6.835, 4.006, 14.27], [4.627, 5.261, 11.366], [6.135, 9.835, 6.243], [8.965, 6.366, 10.287], [0.512, 7.299, 9.079], [10.005, 7.406, 12.703], [0.296, 9.447, 7.84], [5.799, 5.492, 6.617], [7.099, 5.514, 13.66], [1.112, 9.81, 10.08], [1.678, -0.016, 21.884], [5.513, 8.738, 21.405], [0.514, 8.545, 17.873], [0.31, -0.013, 23.357], [1.683, 7.146, 19.829], [9.515, 1.733, 22.984], [1.678, 6.984, 21.883], [9.515, 8.732, 22.987], [2.806, 8.44, 16.752], [2.784, 5.22, 18.38], [4.292, 3.415, 19.434], [5.384, 9.845, 16.94], [5.558, 6.987, 23.363], [9.613, 8.743, 19.378], [8.37, -0.017, 23.412], [4.63, 5.534, 19.426], [2.79, 1.734, 21.6], [8.084, 5.538, 18.91], [1.574, 10.318, 19.79], [9.986, 4.86, 18.003], [0.311, 6.986, 23.357], [8.37, 3.484, 23.411], [4.263, 8.732, 22.988], [6.927, 6.984, 21.889], [9.504, 3.145, 15.334], [0.263, 5.239, 21.4], [3.918, 3.702, 17.291], [8.038, 1.734, 21.6], [4.136, 10.01, 19.266], [9.451, 9.912, 12.846], [0.251, 4.454, 16.144], [1.678, 3.484, 21.883], [4.79, 1.457, 19.247], [8.37, 6.983, 23.414], [5.559, -0.014, 23.361], [8.039, 5.235, 21.6], [7.81, 6.454, 17.273], [7.921, 1.772, 19.178], [8.041, 8.733, 21.601], [5.559, 3.486, 23.363], [4.262, 5.233, 22.989], [6.291, 1.877, 18.086], [5.441, 4.999, 17.797], [4.263, 1.732, 22.99], [2.205, 1.407, 15.956], [9.477, 6.714, 19.682], [0.264, 8.738, 21.4], [5.512, 5.238, 21.406], [4.233, 7.526, 19.061], [0.31, 3.485, 23.355], [3.118, 3.484, 23.411], [1.289, 3.374, 19.76], [9.541, 2.958, 12.376], [0.513, 1.5, 19.074], [9.47, 2.372, 18.212], [6.928, -0.017, 21.889], [6.586, 6.763, 19.777], [7.839, 8.778, 18.629], [1.038, 0.758, 17.285], [3.118, -0.017, 23.412], [5.897, 8.788, 19.161], [0.263, 1.738, 21.398], [2.792, 8.734, 21.597], [3.545, 1.726, 17.618], [9.514, 5.234, 22.985], [6.926, 3.484, 21.889], [5.512, 1.739, 21.405], [0.93, 5.307, 19.275], [7.875, 9.091, 15.908], [3.117, 6.983, 23.41], [2.584, 8.748, 18.897], [2.79, 5.234, 21.598], [4.173, 6.708, 12.756], [4.73, 3.004, 15.526], [6.702, -0.108, 15.82], [9.411, 0.269, 19.609], [4.355, 8.818, 15.657], [7.202, 7.418, 15.966], [5.438, 7.451, 16.085], [1.054, 8.031, 16.252], [3.815, 8.152, 14.008], [0.805, 1.832, 10.928], [0.896, 6.338, 16.134], [8.479, 10.026, 11.357], [0.751, 4.37, 14.092], [7.472, 3.658, 19.794], [4.2, -0.074, 12.383], [3.026, 9.613, 13.332], [1.949, 3.448, 16.442], [5.729, 6.285, 13.403], [0.325, 8.834, 14.921], [7.922, 6.462, 14.724], [5.755, 9.857, 14.407], [1.085, 1.596, 14.309], [10.356, 2.739, 13.858]]}, "run_times": ["melt and quench of 2 cells with the learned potential PET-MAD, 64 runs (167 atoms): 1,915 to 5,042 s each on 4 vCPUs (AMD EPYC, Intel Xeon).", "r²SCAN relaxation, 128 runs (167 atoms): 102 to 1,306 s each on 16 vCPUs (AMD EPYC, Intel Xeon).", "HSE06 single point, 4 runs (167 atoms): 376 to 426 s each on 16 vCPUs (AMD EPYC)."]}